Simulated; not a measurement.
{"formula": "Sr2ZrVO6", "space_group": "P-1", "property": "altermagnetism and spin splitting", "method": {"name": "r²SCAN+U (U = 1 eV on V)", "program": "dft", "known_error": "Its classing of a given order agreed with a second analysis for all 137 antiferromagnets in our tests, so it is as sure as the calculated order and structure."}, "notes": ["In the calculated order, spins are opposed in all of the V–V pairs at 5.59 Å and in none at 5.64 Å. The real crystal's pattern can be another.", "The remaining notes are on the crystal's structure and ground state.", "The crystal's structure is within 0.1 Å of space group C2/m.", "r²SCAN+U can choose the wrong magnetic order, or give one to a crystal that really has none.", "A U can give moments to a compound with one d electron that really has none, as it does the metal SrVO₃, and VO₂, whose ions really pair.", "With a U, an order of the d orbitals can distort a crystal far more than it really does."], "values": {"is_altermagnet": false, "largest_spin_moment_within_a_sphere_μB": 0.77}, "structure": {"cell": {"a": 5.59, "b": 5.599, "c": 5.637, "alpha": 119.17, "beta": 119.09, "gamma": 91.09}, "sites": [["Sr", "2i", 0.2512, 0.7506, 0.5016], ["Zr", "1a", 0, 0, 0], ["V", "1e", 0.5, 0.5, 0], ["O", "2i", 0.2234, 0.3024, 0.9963], ["O", "2i", 0.2581, 0.2577, 0.5115], ["O", "2i", 0.2957, 0.7832, 0.9998]], "relaxed_in": "r²SCAN+U (U = 1 eV on V)", "starting_structure": "a calculated one from the Materials Project"}, "ground_state": {"method": "r²SCAN+U", "program": "dft", "energy_above_hull_meV_per_atom": 21, "magnetic_order": "antiferromagnetic"}, "notes_on_the_results": {"notes": ["It isn't an altermagnet, since a translation takes one spin's atoms to the other's, which makes the two spins' bands the same at every k-point. None of the orders that were searched is one.", "The remaining notes are on the crystal's structure and ground state.", "The crystal's relaxation began in space group Fm-3m with 10 atoms in the primitive cell, and didn't keep that symmetry."]}}